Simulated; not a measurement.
{"material": "amorphous As₁₃Ge₁₃Se₇₄", "family": "infrared chalcogenide glasses", "design": {"base": "Se", "second": "As", "second_percent": 13, "third": "Ge", "third_percent": 13, "fourth": null, "fourth_percent": 0}, "nominal_atomic_percent": {"As": 13.0, "Ge": 13.0, "Se": 74.0}, "method": "One cell of this glass, which learned potentials quenched from the melt and DFT then relaxed. One cell's values scatter about the glass's. The melts were cooled under a load, which was chosen to bring six trial glasses near their measured densities. So fast a quench leaves more disorder than a real glass has, and the composition may really crystallise or unmix. VASP then calculated the cells in r²SCAN+rVV10 at one k-point, without spin. A cell counts as relaxed if no force is over 0.15 eV/Å. A learned potential proposes how the ions follow a strain or a field, and directions in which it slides are pinned. That can leave one cell's modulus a fifth too high. The moduli are Voigt's averages, an upper bound. Neighbours are counted within 0.4 Å of the sum of their covalent radii but not across four-membered rings, and their means are over the atoms. The mean bond length averages each kind of bond's median. The formation energy is from the elements' crystals and molecules, whose runs had their own cutoff and k-meshes, with no correction. The electrons' responses are plain r²SCAN's. The spectrum is of independent electrons on a finer mesh, with the empty bands raised by HSE06's shift. Tauc's line is fitted where α is 100,000 to 400,000 per cm. The index is at 1550 nm, from that spectrum alone. The index leaves out the defects' absorption, below the Tauc gap or under 0.25 eV in r²SCAN. A nearly gapless cell's index can be a fifth from the others'.", "check_against_measurements": {"summary": "Against measurements on chalcogenide films and glasses, this method's mean error, and its root-mean-square error in a change, were: density 3% low and 4% (32 cases, and 1 with no value); Young's modulus 14% low and 20% (32 cases); index 7% high and 11% (18 cases); dielectric constant κ 4% high and 24% (8 cases, and 2 with no value); Tauc gap 22% low and 29% (27 cases). Over amorphous materials of all sorts, they were 1% high and 2% for 50 bond lengths, and 1% high and 13% for 53 coordination numbers. Between like materials the Tauc gap did no better than predicting no change. There were too few cases to judge dielectric constant κ. No formation energy or thermal conductivity was compared.", "properties": {"density": {"bar": "met", "least_change_taken_as_resolved": "10%"}, "Young's modulus": {"bar": "missed, with an error in a change of 20%, against a bar of 13% and 44% for predicting no change", "least_change_taken_as_resolved": "22%"}, "refractive index": {"bar": "missed, with an error in a change of 11%, against a bar of 3.5% and 22% for predicting no change", "least_change_taken_as_resolved": "13%"}, "mean bond length": {"bar": "missed, with an error in a change of 2.7% among films, against a bar of 2% and 22% for predicting no change", "least_change_taken_as_resolved": "4%"}, "mean coordination number": {"bar": "missed, with an error in a change of 13% (15% among films), against a bar of 10% and 69% for predicting no change", "least_change_taken_as_resolved": "17%"}}, "failed": {"Tauc gap, between like materials": "an error in a change of 29%, against a bar of 9% and 24% for predicting no change"}}, "atoms_in_the_cell": {"As": 14, "Ge": 13, "Se": 76}, "density_g_per_cm3": 4.303, "youngs_modulus_gpa": 15.078, "mean_coordination": 2.388, "mean_bond_length_angstrom": 2.389, "formation_energy_ev_per_atom": -0.084, "bulk_modulus_gpa": 10.945, "shear_modulus_gpa": 5.934, "failures": [], "structure_from_the_learned_potential": {"cubic_cell_side_angstrom": 14.503, "positions_angstrom": {"As": [[0.052, 4.305, 5.417], [4.256, 1.755, 0.482], [9.787, 9.107, 0.557], [7.792, 5.873, 1.7], [9.544, 10.033, 6.007], [5.584, 13.508, 2.367], [12.796, 7.763, 1.128], [6.316, 3.137, 10.937], [3.283, 5.6, 14.163], [2.254, 8.975, 9.902], [9.429, 2.652, 1.4], [5.896, 12.731, 9.559], [14.25, 10.454, 3.605], [5.062, 4.657, 7.746]], "Ge": [[7.225, 12.602, 5.374], [7.058, 10.517, 12.015], [6.327, 5.315, 4.516], [3.02, 7.434, 7.263], [14.338, 13.043, 6.12], [0.599, 3.775, 0.99], [13.974, 0.004, 11.362], [9.576, 9.935, 9.629], [9.573, 0.213, 3.896], [14.323, 11.59, 13.56], [0.851, 0.285, 0.098], [6.53, 9.432, 0.948], [0.232, 1.735, 7.956]], "Se": [[1.035, 8.603, 7.826], [13.516, 8.052, 13.358], [8.291, 4.372, 7.923], [2.694, 5.136, 7.636], [4.734, 2.722, 9.141], [4.553, 9.984, 2.16], [0.828, 1.57, 10.225], [10.807, 10.911, 7.864], [14.443, 8.117, 4.347], [3.785, 13.68, 8.91], [6.36, 7.522, 14.067], [1.55, 2.426, 4.923], [0.556, 12.274, 8.275], [11.831, 14.046, 10.459], [0.918, 12.642, 11.715], [12.05, 11.539, 12.92], [13.952, 3.958, 7.713], [11.622, 0.321, 2.646], [10.692, 6.841, 0.366], [7.35, 8.157, 11.736], [13.114, 0.498, 6.702], [0.741, 1.647, 2.015], [3.84, 7.874, 5.067], [0.858, 9.431, 13.725], [5.409, 3.463, 5.665], [9.423, 7.664, 6.61], [12.603, 3.223, 4.404], [2.99, 0.142, 13.635], [12.748, 11.57, 5.115], [8.796, 11.749, 10.963], [12.788, 4.265, 0.702], [11.408, 1.627, 9.459], [9.771, 0.584, 6.259], [11.172, 8.706, 10.929], [7.85, 3.909, 0.162], [7.77, 1.254, 10.637], [8.315, 9.013, 2.482], [4.107, 0.829, 2.715], [11.739, 9.881, 1.749], [9.727, 1.105, 14.055], [12.084, 4.901, 2.897], [6.237, 0.713, 14.379], [7.879, 1.486, 2.845], [1.88, 11.039, 4.558], [3.612, 6.905, 12.198], [2.383, 1.679, 6.968], [12.646, 10.509, 10.88], [5.0, 12.788, 4.692], [4.939, 11.174, 11.141], [11.259, 6.083, 9.113], [8.59, 5.003, 3.907], [7.291, 11.317, 14.224], [7.806, 8.516, 9.194], [2.784, 11.747, 7.922], [1.649, 6.837, 10.871], [7.763, 4.884, 10.142], [1.57, 4.088, 13.353], [1.545, 13.364, 4.519], [6.15, 14.267, 11.469], [10.912, 7.055, 4.869], [12.943, 7.608, 6.048], [12.39, 4.874, 10.882], [8.878, 12.447, 3.684], [0.138, 12.726, 1.09], [1.956, 6.968, 1.19], [4.402, 8.43, 8.895], [10.662, 4.223, 7.819], [7.484, 0.185, 6.538], [10.964, 3.123, 11.288], [10.527, 13.8, 0.849], [6.069, 7.407, 5.685], [13.532, 1.157, 13.374], [3.968, 12.03, 1.218], [1.806, 5.08, 2.574], [5.463, 5.658, 2.343], [7.297, 10.609, 6.654]]}}, "structure_relaxed_by_dft": {"cubic_cell_side_angstrom": 14.558, "positions_angstrom": {"As": [[14.489, 4.02, 5.441], [3.89, 2.043, 0.691], [9.723, 9.066, 0.485], [7.71, 6.206, 1.869], [9.685, 10.254, 6.094], [5.527, 13.53, 2.24], [12.763, 7.821, 1.195], [6.261, 3.346, 10.854], [3.183, 5.69, 14.323], [2.32, 8.906, 10.06], [9.179, 2.522, 1.091], [6.476, 12.785, 9.49], [14.259, 10.333, 3.756], [4.914, 4.625, 7.715]], "Ge": [[7.318, 12.685, 5.272], [7.167, 10.596, 12.093], [6.273, 5.415, 4.635], [3.038, 7.448, 7.332], [0.07, 12.871, 6.347], [0.532, 3.872, 1.06], [14.055, 14.555, 11.509], [9.725, 10.188, 9.731], [9.665, 0.203, 3.746], [14.422, 11.633, 13.701], [0.79, 0.313, 0.21], [6.249, 9.353, 0.836], [0.249, 1.524, 8.07]], "Se": [[1.145, 8.741, 7.931], [13.588, 8.124, 13.509], [8.287, 4.635, 7.784], [2.567, 5.139, 7.459], [4.713, 2.672, 9.091], [4.374, 10.012, 2.151], [0.86, 1.528, 10.345], [10.554, 11.523, 7.972], [0.076, 7.965, 4.434], [4.666, 13.461, 7.972], [6.187, 7.456, 14.06], [1.496, 2.132, 4.988], [1.149, 12.384, 8.427], [11.867, 14.096, 10.677], [1.023, 12.748, 11.928], [12.191, 11.531, 12.945], [13.923, 3.701, 7.727], [11.635, 0.355, 2.405], [10.701, 6.841, 0.362], [7.42, 8.271, 11.62], [13.219, 0.125, 6.986], [0.657, 1.728, 2.086], [4.008, 8.105, 5.247], [0.866, 9.473, 14.021], [5.316, 3.488, 5.595], [9.724, 7.927, 6.814], [12.52, 2.956, 4.438], [2.966, 0.306, 13.797], [13.032, 11.236, 5.596], [9.087, 11.805, 11.381], [12.767, 4.345, 0.819], [11.412, 1.572, 9.61], [9.916, 0.564, 6.099], [11.437, 8.812, 10.683], [7.285, 3.498, 14.497], [7.849, 1.557, 10.676], [8.108, 8.717, 2.392], [4.173, 0.889, 2.769], [11.57, 9.925, 1.758], [9.521, 0.833, 13.932], [12.023, 4.752, 3.046], [5.968, 1.586, 14.082], [7.886, 1.492, 2.831], [1.905, 10.945, 4.505], [3.527, 6.972, 12.339], [2.383, 1.55, 7.065], [12.889, 10.625, 10.845], [5.086, 12.87, 4.509], [5.205, 11.379, 10.966], [11.425, 6.002, 9.038], [8.536, 5.206, 3.948], [7.168, 11.285, 14.368], [7.825, 8.891, 9.271], [3.25, 11.576, 7.799], [1.538, 6.834, 11.003], [7.595, 5.136, 9.957], [1.399, 4.248, 13.455], [1.565, 13.282, 4.551], [6.294, 14.436, 11.258], [11.139, 7.181, 5.092], [13.242, 7.492, 6.22], [12.508, 4.793, 10.846], [8.946, 12.481, 3.58], [0.107, 12.806, 1.175], [1.911, 7.031, 1.379], [4.452, 8.158, 9.081], [10.612, 4.172, 7.803], [7.619, 0.208, 6.448], [10.971, 3.163, 11.359], [10.536, 13.712, 0.698], [6.136, 7.413, 5.954], [13.601, 1.217, 13.49], [3.825, 12.061, 1.178], [1.829, 5.063, 2.662], [5.416, 6.101, 2.513], [7.306, 10.616, 6.41]]}}, "run_times": ["melt and quench on a learned NEP in LAMMPS, and an anneal on PET-MAD-S 1.6, 6 runs (97 to 103 atoms): 1,355 to 1,510 s each on 4 vCPUs (AMD EPYC).", "r²SCAN+rVV10 relaxation in VASP, 6 runs (97 to 103 atoms): 477 to 3,151 s each on 16 vCPUs (AMD EPYC, Intel Xeon).", "r²SCAN response to a field in VASP, 4 runs (97 to 103 atoms): 1,748 to 3,655 s each on 16 vCPUs (AMD EPYC).", "r²SCAN+rVV10 force constants in VASP, 4 runs (97 to 103 atoms): 360 to 861 s each on 16 vCPUs (AMD EPYC, Intel Xeon).", "r²SCAN+rVV10 elastic constants in VASP, 6 runs (97 to 103 atoms): 619 to 3,198 s each on 16 vCPUs (AMD EPYC, Intel Xeon).", "HSE06 levels in VASP, 4 runs (97 to 103 atoms): 188 to 339 s each on 16 vCPUs (AMD EPYC).", "r²SCAN optical spectrum in VASP, 4 runs (97 to 103 atoms): 349 to 717 s each on 16 vCPUs (AMD EPYC, Intel Xeon)."]}